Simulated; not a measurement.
{"property": "binding energies and charge levels of a defect pair", "host": "silicon", "formula": "Si", "space_group": "Fd-3m", "defect": "Ga on a site of Si next to an interstitial Na", "symbol": "Ga_Si–Na_i", "method": "The defects' values and the gaps are calculated by DFT, and not measured. The main ones are the hybrid HSE06's, with r²SCAN's beside them where those were obtained. The program is the DFT code, a plane-wave PAW code, at 420 eV, with one mean-value k-point in each supercell. In every functional the cell is held at r²SCAN's lattice, and the host's sites and the distances between them are r²SCAN's. At each charge r²SCAN relaxed many starts in the small cell (sites, bonds made or broken, spins and random moves), and the best of those in the main cell. HSE06 then relaxed the best few at the charges that might be stable, with further starts where a carrier might settle on one atom. In the main cell the lowest states' energies add r²SCAN's change from that k-point to a 2×2×2 mesh. Charged cells have Kumagai and Oba's correction (Phys. Rev. B 89, 195205), by our own code, with the static permittivity. Band edges are the perfect crystal's in the same functional, a hybrid's from a coarse mesh plus r²SCAN's change to a fine one, and they aren't shifted to the measured gap. As a check of the size, r²SCAN's lowest structures were relaxed again in the large cell. There is no spin–orbit coupling, dispersion term or vibrational energy. Each run's spin is collinear and fixed. Open shells with no net spin were tried only on dangling bonds in a covalent crystal, or where some moments had turned over by themselves. Holes on separate anions were mostly tried only with parallel spins, so their net spin is undecided.", "known_error": "Against 60 measured levels of pairs, most of them in Si and none a deep one in an oxide, this method's HSE06 missed by 0.09 eV on average and by at most 0.42, so close levels or spins may be in the wrong order, and 14 of the 60 came out metastable or at or beyond a band's edge. Against 18 measured binding energies HSE06 missed by 0.21 eV on average and by at most 0.74, nearly always binding too strongly. Other functionals' values weren't checked against measurements. Levels in wide-gap oxides and nitrides are probably less sure, since they move with the share of exact exchange. The large cell moved about 95% of r²SCAN's levels and bindings by 0.09 eV or less, though it tends to move a layered host's further. Searching 61 defects again, with three times the random moves, found a lower state in HSE06 for 5 of them, by 0.2 to 0.5 eV, and at 7 of 183 stable charges.", "definitions": "The two parts are nearest neighbours of their kinds of site, and an interstitial lies beside its partner or on an atom beside it. A binding energy is the separate parts' energy less the pair's, so it's positive where they attract. At a fixed charge the parts share it in the cheapest way that their counted states allow, which may leave a hole (h⁺) or an electron (e⁻) to the crystal. At a given Fermi level each has its own stable charge, and electrons come and go at that level. A neutral defect is the lowest of its neutral state and its charged ones with their carriers given to the crystal, at the band's edge or self-trapped. Each charge has the lowest sites, shape and spin that were found for it, so a level may join states on unlike sites. Levels are thermodynamic. Stable charges, structures and unlabelled values are HSE06's. A level at or just beyond an edge is of a localised state, and may lie inside the real gap, above all where HSE06's is too narrow. Another functional's values are for the same charges, from its own valence band, and may lie outside its own gap. They're left out where no such state was obtained in it, or its lowest isn't counted. A state isn't counted if a carrier has over 30% of its weight spread on the far half of the atoms, so shallow, hydrogen-like levels are missing, and such a donor or acceptor shows as charged across the gap. Nor is one in which the host breaks down at an extreme charge, by joining its anions with more holes than the parts bring or by further atoms leaving their sites, though most that have a milder charge's shape do count, as do most pairs with v_O at +2. Such states weren't searched in full. A state's energy is its cell's less the perfect cell's, with its electrons exchanged at the valence band's top and no reservoir for its atoms. Its nearest atoms are in Å from its middle. An atom's moment is the spin in its share of the cell, which can be a neighbour's dangling bond's. A small v is a vacancy.", "notes_with_values_in_HSE06_unless_they_name_another_method": [], "band_gap_eV": {"HSE06": 1.14, "r2SCAN": 0.77}, "binding_energies": {"at_fixed_charge": [{"reaction": "Ga_Si(-1) + Na_i(+1) → Ga_Si–Na_i(0)", "binding_eV": {"HSE06": 0.63, "r2SCAN": 0.61, "r2SCAN_in_the_large_cell": 0.62}}], "by_fermi_level_in_HSE06": [{"fermi_level": "the valence band's top", "reaction": "Ga_Si(-1) + Na_i(+1) → Ga_Si–Na_i(0)", "binding_eV": {"HSE06": 0.63}}, {"fermi_level": "mid-gap", "reaction": "Ga_Si(-1) + Na_i(+1) → Ga_Si–Na_i(0)", "binding_eV": {"HSE06": 0.63}}, {"fermi_level": "the conduction band's bottom", "reaction": "Ga_Si(-1) + Na_i(+1) → Ga_Si–Na_i(0)", "binding_eV": {"HSE06": 0.63}}], "between_neutral_defects_in_HSE06": {"binding_eV": {"HSE06": 1.77}, "with_their_carriers_in_the_crystal": ["Ga_Si(-1)", "Na_i(+1)"]}}, "stable_charges_in_HSE06": [0], "charge_transition_levels": [], "parts_alone": {"Ga_Si": {"stable_charges_in_HSE06": [-1], "charge_transition_levels": []}, "Na_i": {"stable_charges_in_HSE06": [1], "charge_transition_levels": []}}, "states": [{"method": "HSE06, with r²SCAN's change to the finer mesh in its energy", "charge": 0, "stable_for_fermi_levels_eV": [0.0, 1.14], "net_spin_μB": 0, "structure": "One Na lies between the sites, with 1 Ga at 2.50 Å and 9 Si at 2.53 to 2.79 Å. One Ga lies on a 4-fold site of Si, with 4 Si at 2.33 to 2.48 Å and 1 Na at 2.50 Å. Those two atoms are 2.50 Å apart.", "energy_eV": {"HSE06": -4632.116}, "of_which_Kumagai_Oba_correction_eV": 0, "nearest_atoms": ["Na -0.72 0.72 0.72", "Ga 0.72 -0.72 -0.72", "Si 2.07 -2.07 -2.07", "Si 2.04 0.77 0.77", "Si -0.77 0.77 -2.04", "Si -0.77 -2.04 0.77", "Si -2.19 2.19 -0.71", "Si 0.71 2.19 2.19", "Si -2.20 -0.71 2.20", "Si -3.52 0.75 0.75", "Si -0.75 0.75 3.51", "Si -0.75 3.51 0.75"], "next_state_found": {"method": "HSE06, with r²SCAN's change to the finer mesh in its energy", "higher_by_eV": {"HSE06": 0.16}, "net_spin_μB": 0, "structure": "One Na lies between the sites, with 9 Si at 2.49 to 2.80 Å and 1 Ga at 2.75 Å. One Ga lies on a 4-fold site of Si, with 4 Si at 2.37 to 2.48 Å and 1 Na at 2.75 Å. Those two atoms are 2.75 Å apart."}}], "search": {"charges_tried": [-2, -1, 0, 1, 2], "r2SCAN_relaxations_in_the_small_cell": 260, "r2SCAN_relaxations_in_the_main_cell": 13, "HSE06_relaxations": 2}, "host_crystal": {"lattice": "relaxed in r²SCAN", "primitive_cell_Å": ["0.0000 2.7221 -2.7221", "-2.7221 -2.7221 0.0000", "0.0000 2.7221 2.7221"], "atoms_Å": ["Si -2.0415 0.6805 -2.0416", "Si -0.6805 2.0416 2.0416"], "static_permittivity_in_r2SCAN_xx_yy_zz": [11.7, 11.7, 11.7], "supercells": {"small": {"atoms": 64, "nearest_image_Å": 10.9}, "main": {"atoms": 216, "nearest_image_Å": 16.3, "matrix": [[-3, -6, -3], [-3, 0, 3], [-3, 0, -3]], "k_point": [0.23, -0.23, -0.25]}, "large": {"atoms": 512, "nearest_image_Å": 21.8}}}, "run_times": ["search of many r²SCAN relaxations, four at a time, in the small cell, 9 runs (64 to 65 atoms): 311 to 816 s each on 16 vCPUs (AMD EPYC).", "r²SCAN relaxation, in the main cell, 14 runs: 70 to 319 s each on 8 vCPUs (AMD EPYC, Intel Xeon).", "HSE06 band edges, in the primitive cell (2 atoms): 7 s on 32 vCPUs (AMD EPYC).", "r²SCAN band edges, in the primitive cell, 2 runs (2 atoms): 6 to 14 s each on 32 vCPUs (AMD EPYC).", "HSE06 relaxation, in the main cell, 3 runs: 7 to 8 s each on one H100.", "r²SCAN single point, in the main cell on 2×2×2 k-points, 9 runs: 87 to 260 s each on 16 vCPUs (AMD EPYC, Intel Xeon).", "r²SCAN single point, in the main cell, 2 runs: 59 to 71 s each on 8 vCPUs (AMD EPYC).", "r²SCAN relaxation, in the large cell: 113 s on 32 vCPUs (AMD EPYC).", "r²SCAN relaxation, in the large cell: 9 s on one H100."]}